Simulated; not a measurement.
{"formula": "Ir2ZnSn", "space_group": "I4/mmm", "property": "optical response and colour of a metal", "method": {"name": "r²SCAN", "program": "dft", "known_error": "In our tests on 21 metals, its reflectance near 633 nm missed the measured one by 4 percentage points in the median, but by 19 to 28 in copper, TiN and AuAl₂, and in an earlier test by 38 in VN."}, "notes": ["The spectrum is that of independent particles, without local fields or spin–orbit coupling. The free electrons' damping isn't calculated, but taken as 0.1 eV. The transitions between bands are smeared by 0.1 eV, and their lifetimes, which would smooth peaks and dips, are left out.", "A reflectance is a flat surface's at normal incidence, and the colour is that of its mirror reflection in daylight. They and ε are means over polarisations. The film is free-standing and has that mean ε, and the sunlight is AM1.5G. The sphere is far smaller than the wavelength, and a value for a range is a mean over photon energy.", "The lowest plasmon is taken as the first energy at which ε₁ rises through zero with an ε₂ under 2, or under 5 if that zero is sharp. The strongest peak of energy loss can lie far higher. Over 8 eV ε₁ often grazes zero, so the plasmon can be many eV wide, and another zero could have counted. Its energy hasn't been tested against measurement."], "values": {"unscreened_plasma_energy_of_free_electrons_eV": 6.68, "least_unscreened_plasma_energy_over_polarisations_eV": 5.95, "polarisation_of_plasmon_and_onset": "along c", "lowest_plasmon_eV": 19.77, "interband_onset_eV": null, "reflectance_percent": {"450 nm": 42, "550 nm": 46, "633 nm": 54, "650 nm": 54}, "permittivity_at_633_nm": {"ε1": -0.31, "ε2": 13}, "interband_ε2": {"0.5 eV": 22, "0.75 eV": 19, "1 eV": 13, "1.25 eV": 10, "1.5 eV": 10, "2 eV": 12, "3 eV": 11, "5 eV": 7.7}, "plasmonic_quality_−ε1/ε2_at_633_nm": 0.02, "colour_CIELAB": {"L*": 74, "a*": 4, "b*": 6, "C*": 7}, "sunlight_absorbed_by_an_opaque_piece_percent": 41, "daylight_through_a_10_nm_film_percent": 35, "width_of_hyperbolic_range_eV": 0.0, "absorption_of_a_small_sphere_in_water_um2_per_um3": {"400 to 700 nm": 19, "700 to 1350 nm": 7.3}, "mean_interband_ε2_from_800_to_2500_nm": 14}, "structure": {"cell": {"a": 4.206, "c": 6.901}, "sites": [["Ir", "4d", 0, 0.5, 0.25], ["Zn", "2a", 0, 0, 0], ["Sn", "2b", 0, 0, 0.5]], "relaxed_in": "r²SCAN", "starting_structure": "a calculated one from the Alexandria database"}, "ground_state": {"method": "r²SCAN", "program": "dft", "energy_above_hull_meV_per_atom": 61, "magnetic_order": "none"}, "notes_on_the_results": {"notes": ["The free electrons' plasma energy is 6.68 eV (5.9 across c and 8.0 along c). The plasmon is given for light polarised along c, where the crystal conducts best. That polarisation's ε₁ first rises through zero at 2.62 eV, but with an ε₂ of 8.2 that is too damped to count as a plasmon. The lowest zero that is sharp, or has little loss, is the plasmon at 19.77 eV.", "Up to 8 eV, the mean ε₂ of the transitions between bands has local peaks of 13 at 3.6 eV and 11 at 7.4 eV. For light polarised along c, the ε₂ of the transitions between bands is already over 1 at 0.3 eV, the lowest energy that is looked at, so no onset is given. A clear window, in which it stays under 1 just above the plasmon, is looked for only where the plasmon lies under 5 eV.", "At 633 nm, by axis, ε is 4.5 + 15i across c and −10 + 7.9i along c. Depending on the polarisation, it reflects 45% across c and 71% along c, a contrast of 26 points.", "Between 0.5 and 5 eV, a small sphere of it in water absorbs with its most prominent peak at 4.04 eV, where its cross-section for each volume is 47 μm² per μm³ and ε is 0.03 + 7.4i for the polarisation that absorbs most. The sphere's plasmon needs ε₁ near −3.5 and a small ε₂.", "From 1.45 eV to 2.61 eV, ε₁ is negative for one polarisation and positive for another, and that is the widest of several such stretches. But to count as hyperbolic it has to be larger in size than ε₂ in both, and no such range is 0.05 eV wide. Within that stretch it comes nearest at 1.76 eV, where ε is 5.2 + 14i across c and −14 + 9.7i along c."]}, "run_times": {"this_property": ["r²SCAN single point with independent-particle optics (4 atoms, 10×10×10 k-mesh, 61 bands, k·p interpolation between the k-points): 42 s on 4 vCPUs (AMD EPYC)."]}}